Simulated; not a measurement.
{"formula": "Y3Fe4Ge4", "space_group": "C2/m", "property": "plasma frequency and Fermi velocity", "method": {"name": "r²SCAN", "program": "The DFT code and BoltzTraP2 26.3.1", "known_error": "In our tests on 28 metals, its plasma frequencies missed the measured ones by 13% in the median and were mostly too high, most of all in the magnets Fe and FeSn, at 1.7 and 2.6 times the measured."}, "notes": ["BoltzTraP2 interpolated the bands from 794 irreducible k-points. The sums over the Fermi surface are at 300 K, without spin–orbit coupling, averaged over magnetic domains. The plasma frequency is Drude's, unscreened. All electrons are taken to have one mean free path λ, which isn't calculated. Correlations that make electrons heavier are left out.", "These are the figures of the magnetic order that is given, and can change much with that order.", "The remaining notes are on the crystal's structure and ground state.", "r²SCAN puts the magnetic metals Cr, Fe and Co too low in energy beside many of their compounds, so one that has been made can seem unstable, most of all where that element is among its competing phases.", "r²SCAN can give a metal moments that are too large, or that the real one lacks, and can choose the wrong order."], "caution": "The crystal's structure or ground state is in some doubt; see the notes after the results.", "structure": {"cell": {"a": 15.116, "b": 4.215, "c": 6.821, "beta": 116}, "sites": [["Y", "2a", 0, 0, 0], ["Y", "4i", 0.1272, 0, 0.6073], ["Fe", "4i", 0.3185, 0, 0.0061], ["Fe", "4i", 0.3338, 0, 0.667], ["Ge", "4i", 0.2221, 0, 0.2348], ["Ge", "4i", 0.4945, 0, 0.2996]], "relaxed_in": "r²SCAN", "starting_structure": "a calculated one from the Alexandria database"}, "values": {"plasma_frequency_eV": 1.46, "rms_fermi_velocity_1e5_m_per_s": 1.77, "resistivity_times_mean_free_path_1e-16_ohm_m2": 46.1, "lowest_plasma_frequency_eV": 1.15, "highest_plasma_frequency_eV": 1.7, "resistivity_times_mean_free_path_along_best_axis_1e-16_ohm_m2": 38.8, "resistivity_times_mean_free_path_along_worst_axis_1e-16_ohm_m2": 65.0}, "ground_state": {"method": "r²SCAN", "program": "dft", "energy_above_hull_meV_per_atom": 52, "magnetic_order": "antiferromagnetic"}, "notes_on_the_results": {"notes": ["The plasma frequency is 1.70 eV along b, 1.48 at 17° from a and 1.15 at 17° from the normal to the ab plane, with a root mean square of 1.46. On their own k-mesh, these sums have 0.47 states per eV and atom at the Fermi level.", "The resistivity times λ is 38.8 × 10⁻¹⁶ Ω m² along b, 41.9 at 16° from a and 65.0 at 16° from the normal to the ab plane, with a harmonic mean of 46.1.", "The remaining notes are on the crystal's structure and ground state.", "In its magnetic order, a distortion strains the crystal by up to 0.3% and shifts atoms by up to 0.05 Å, which is averaged out in the structure that is given."]}, "run_times": {"this_property": ["r²SCAN single point with band energies, 6 runs (22 atoms, 252 k-points, spin-polarised): from 78 s (bands at 112 k-points) to 3.9 min (bands at 397 k-points) on 16 vCPUs, summing to 15 min.", "BoltzTraP2, band interpolation and Boltzmann transport, 3 runs (22 atoms, 16 bands): from 5 s (290 irreducible k-points) to 8 s (794 irreducible k-points) on 4 vCPUs (Intel Xeon), summing to 20 s.", "Together these used 4.1 vCPU-hours."]}}